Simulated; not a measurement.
{"formula": "Gd5Lu3O12", "space_group": "I2_12_12_1", "property": "piezoelectric response", "method": {"name": "r²SCAN, from the Berry phases and stresses of strained cells, the Born charges and the vibrations at Γ, at 0 K, with those charges from Berry phases, and with the electronic permittivity in HSE06, in its magnetic order", "program": "dft", "known_error": "In our tests of r²SCAN on three crystals like wurtzite, d₃₃ was 2 to 20% from the measured one, and a soft crystal's coefficients, or those whose electrons' and atoms' parts largely cancel, can be much further off; none of those tests was on a magnet."}, "notes": ["The coefficients are the independent ones of one domain, in Voigt's notation, with x along a and y in the plane of a and b. e is for a held strain, and d for a free crystal. Both change sign in the inverted crystal.", "The remaining notes are on the crystal's structure and ground state.", "The gap in r²SCAN is typically 20 to 30% too narrow, by our tests.", "r²SCAN can choose the wrong magnetic order, or give one to a crystal that really has none."], "caution": "Some of these results are doubtful; see the notes after them.", "values": {"largest_longitudinal_e_C_per_m2": 0.02, "largest_longitudinal_d_pC_per_N": 0.2, "largest_shear_d_pC_per_N": 0.5, "size_of_hydrostatic_d_pC_per_N": 0.0, "largest_longitudinal_g_mV_m_per_N": 1.2, "largest_thickness_coupling_k2_percent": 0.0, "largest_shear_thickness_coupling_k2_percent": 0.0, "largest_clamped_film_e31f_C_per_m2": 0.03, "largest_harvesting_figure_GPa": 0.01, "e_C_per_m2": {"e14": 0.01, "e25": 0.01, "e36": 0.03}, "d_pC_per_N": {"d14": 0.1, "d25": 0.2, "d36": 0.5}, "elastic_constants_GPa": {"C11": 218, "C12": 112, "C13": 112, "C22": 220, "C23": 113, "C33": 222, "C44": 70.2, "C55": 70.6, "C66": 71.5}}, "structure": {"cell": {"a": 10.626, "b": 10.629, "c": 10.655}, "sites": [["Gd", "4a", 0.0332, 0, 0.25], ["Gd", "4b", 0.25, 0.4687, 0], ["Gd", "4b", 0.25, 0.9666, 0], ["Gd", "4c", 0, 0.25, 0.0314], ["Gd", "4c", 0, 0.25, 0.5353], ["Lu", "4a", 0.5344, 0, 0.25], ["Lu", "8d", 0.2475, 0.2498, 0.7514], ["O", "8d", 0.1081, 0.3505, 0.876], ["O", "8d", 0.1137, 0.1558, 0.3782], ["O", "8d", 0.1181, 0.1088, 0.6575], ["O", "8d", 0.1226, 0.3877, 0.1541], ["O", "8d", 0.1534, 0.379, 0.6152], ["O", "8d", 0.155, 0.1223, 0.1116]], "relaxed_in": "r²SCAN", "starting_structure": "a guess, made by putting other elements into another crystal's structure, and relaxing or resizing it with learned potentials"}, "ground_state": {"method": "r²SCAN", "program": "dft", "energy_above_hull_meV_per_atom": 9, "magnetic_order": "ferrimagnetic", "kind_of_order_is_decided_in_this_method": false}, "notes_on_the_results": {"notes": ["Those differ slightly, which adds to the error of any difference between the runs, and can by itself fail a check.", "Perturbation theory here doesn't take r²SCAN with spin, so the electronic permittivity, on which k² and g rest in part, is HSE06's. The field's k-mesh was a little too coarse. So HSE06's response is corrected by half of the change that PBEsol shows from that mesh to a converged one, since HSE06's electronic permittivity changed by about that share in our tests. Uncorrected, the mean electronic permittivity is 3.66. In our tests HSE06's electronic permittivity was 5% below the measured one in MnO, and 7 to 25% below PBEsol+U's in four oxides.", "The longitudinal e is largest in size along (x, y, z) = (0.58, 0.58, 0.58), at +0.02 C/m². Of that, −0.02 comes from the electrons with the atoms held, and +0.04 from the atoms' shifts.", "A plate's most nearly longitudinal thickness vibration has a coupling k² of under 0.1%, however the plate is cut. A shear thickness vibration's k² is under 0.1% in any cut.", "In a film that its substrate holds in the plane, the transverse coefficient e₃₁,f, which is the charge on its faces for a stretch in the plane, is up to 0.03 C/m² in size, with the film's normal along c. The harvesting figure e₃₁,f²/ε is under 0.1 GPa.", "In size, the largest longitudinal d is 0.2 pC/N, along (x, y, z) = (0.58, 0.58, 0.58). The largest voltage coefficient g of a plate with electrodes on its faces, which is d over the free crystal's permittivity, both along its normal, is 1.2 mV m/N, along (x, y, z) = (0.58, 0.58, 0.58). The largest shear coefficient of any cut is 0.5 pC/N in size, with the field along c, and the shear in the plane normal to the field. The crystal isn't polar, so an equal pressure on all sides gives no polarisation.", "No total e here reaches 0.1 C/m², and two programs' values can differ by 0.02 C/m², so e and the figures that follow from it are rough.", "For comparison, the crystal was relaxed again and calculated wholly in PBEsol. Its volume there is 1.9% smaller. Its gap on the k-mesh is then 3.04 eV. That gives a largest longitudinal e of 0.02 C/m² and d of 0.1 pC/N. That relaxation, and any run in PBEsol with phonons or Berry phases, count in this record's times, but not in its values.", "The remaining notes are on the crystal's structure and ground state.", "The magnetic order is undecided, since the lowest states are too close to rank with confidence."]}, "run_times": {"this_property": ["r²SCAN finite-difference Γ-point phonons with their ground state (40 atoms, 3×3×3 k-mesh, spin-polarised): 52 min on 16 vCPUs (AMD EPYC).", "r²SCAN single point with Berry-phase polarisation, 68 runs (40 atoms, 3×3×3 k-mesh, spin-polarised): 41 s to 1.7 min each on 16 vCPUs (AMD EPYC), summing to 72 min.", "HSE06 single point (40 atoms, 4 k-points, spin-polarised): 85 s on 16 vCPUs (AMD EPYC).", "HSE06 DFPT permittivity and Born charges with their ground state (40 atoms, 4 k-points, spin-polarised): 38 min on 32 vCPUs (AMD EPYC).", "PBEsol single point (40 atoms, 3×3×3 k-mesh, spin-polarised): 73 s on 4 vCPUs (AMD EPYC).", "PBEsol single point, 2 runs (40 atoms, 72 k-points, spin-polarised): 46 to 53 s each on 16 vCPUs (AMD EPYC).", "PBEsol single point with band energies, 4 runs (40 atoms, 72 k-points, spin-polarised): from 52 s (bands at 12 k-points) to 1.9 min (bands at 38 k-points) on 16 vCPUs (AMD EPYC), summing to 5.5 min.", "PBEsol DFPT permittivity and Born charges with their ground state (40 atoms, 4 k-points, spin-polarised): 5.7 min on 16 vCPUs (AMD EPYC).", "PBEsol DFPT permittivity and Born charges with their ground state (40 atoms, 3×3×3 k-mesh, further k-points of its own for the field's response, spin-polarised): 3.3 min on 16 vCPUs (AMD EPYC).", "PBEsol relaxation (40 atoms, 3×3×3 k-mesh, spin-polarised, 6 steps): 46 s on 16 vCPUs (AMD EPYC).", "PBEsol DFPT Γ-point phonons, permittivity and Born charges with their ground state (40 atoms, 3×3×3 k-mesh, further k-points of its own for the field's response, spin-polarised): 11 min on 16 vCPUs (AMD EPYC).", "PBEsol single point with Berry-phase polarisation (40 atoms, 3×3×3 k-mesh, spin-polarised): 99 s on 4 vCPUs (AMD EPYC).", "PBEsol single point with Berry-phase polarisation, 6 runs (40 atoms, 3×3×3 k-mesh, spin-polarised): 30 to 41 s each on 16 vCPUs (AMD EPYC), summing to 3.6 min.", "Together these used 62 vCPU-hours."]}}